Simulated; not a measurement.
{"formula": "Sc4Ta2In3N3", "space_group": "C2/c", "property": "relaxed structure and formation energy", "method": {"name": "r²SCAN", "program": "dft", "known_error": "On compounds other than oxides and halides in our tests, it missed measured formation enthalpies by 0.06 eV per atom and volumes by 1.6% on average. Its competing phases and elements may have used any of our builds. Put on one zero, their energies agreed within 0.13 meV per atom in nine of ten, but about one magnetic run in fifty ended in another state."}, "notes": ["A learned potential took the relaxation's first steps, and DFT finished it. No distortion of lower symmetry was looked for, except any that an order of spins or orbitals brings, so the crystal may be unstable against one.", "The values with spin–orbit coupling rest on a further run, with no atom moved. All the others leave it out.", "The hull is built from a list of measured and predicted phases of these elements, in the same method. Most of those were relaxed by a learned potential and then loosely by DFT, which in a few left the potential's cell as it was.", "In our tests the cohesive energies of 22 transition metals missed by 0.4 eV per atom on average, and a compound carries its elements' errors in proportion.", "The states at the Fermi level are averaged over about 0.1 eV.", "A label such as Sc1 counts that element's sites, in the structure's order.", "Our list of phases has no other structure of this formula, so none was compared."], "structure": {"cell": {"a": 9.705, "b": 5.63, "c": 14.668, "beta": 102.72}, "sites": [["Sc", "8f", 0.1117, 0.0777, 0.0844], ["Sc", "8f", 0.2192, 0.0864, 0.4156], ["Ta", "8f", 0.0597, 0.416, 0.9262], ["In", "4e", 0, 0.895, 0.25], ["In", "8f", 0.1565, 0.426, 0.2491], ["N", "4c", 0.25, 0.25, 0], ["N", "8f", 0.0828, 0.2507, 0.4999]], "relaxed_in": "r²SCAN", "before_relaxation": {"source": "a calculated one from the Open Quantum Materials Database", "space_group": "C2/c", "cell": {"a": 9.728, "b": 5.64, "c": 14.722, "beta": 102.74}, "sites": [["Sc", "8f", 0.1117, 0.0777, 0.0842], ["Sc", "8f", 0.219, 0.0868, 0.4157], ["Ta", "8f", 0.0601, 0.4152, 0.926], ["In", "4e", 0, 0.8984, 0.25], ["In", "8f", 0.1573, 0.4258, 0.2489], ["N", "4c", 0.25, 0.25, 0], ["N", "8f", 0.0825, 0.2517, 0.4999]]}}, "values": {"formation_energy_eV_per_atom": -1.152, "energy_above_hull_meV_per_atom": 72, "cohesive_energy_eV_per_atom": 5.62, "band_gap_eV": 0.0, "states_at_fermi_level_per_eV_per_atom": 0.25, "unenhanced_sommerfeld_coefficient_mJ_per_K2_per_mol_of_atoms": 0.58, "density_g_per_cm3": 7.89, "volume_Å3_per_atom": 16.29, "magnetic_order": "none", "formation_energy_with_spin_orbit_eV_per_atom": -1.152, "band_gap_with_spin_orbit_eV": 0.0, "states_at_fermi_level_with_spin_orbit_per_eV_per_atom": 0.25, "dimensions_of_bonding": 3, "is_polar": false, "nearest_neighbours_Å": {"Ta–N": 2.14, "Sc–N": 2.2, "In–In": 3.04}, "neighbours": {"Sc1 and Sc2": "3 N at 2.20 to 2.25 Å, 4 Ta at 2.95 to 3.29 Å, 5 Sc at 3.03 to 3.30 Å and 3 In at 3.05 to 3.07 Å", "Ta": "3 N (1 at 2.14 and 2 at 2.15 Å), 1 Ta at 2.83 Å, 8 Sc at 2.95 to 3.29 Å and 3 In (2 at 3.07 and 1 at 3.08 Å)", "In1 and In2": "6 In at 3.04 to 3.35 Å, 4 Sc at 3.05 to 3.07 Å and 2 Ta at 3.07 to 3.08 Å [anticuboctahedron]", "N1": "2 Ta at 2.14 Å and 4 Sc (2 at 2.24 and 2 at 2.25 Å) [NTa₂Sc₄ octahedron, angles 85 to 95°]", "N2": "2 Ta at 2.15 Å and 4 Sc (1 at 2.20, 1 at 2.21 and 2 at 2.24 Å) [NTa₂Sc₄ octahedron, angles 82 to 97°]"}, "lowest_mixture_of_other_formulas": [{"formula": "Sc9TaN10", "space_group": "P-1", "share_of_atoms": 0.5, "formation_energy_eV_per_atom": -2.13, "structure_is_from": "our own calculations"}, {"formula": "ScIn2", "space_group": "Cmmm", "share_of_atoms": 0.225, "formation_energy_eV_per_atom": -0.467, "structure_is_from": "the Materials Project"}, {"formula": "Ta", "space_group": "P-42_1m", "share_of_atoms": 0.142, "formation_energy_eV_per_atom": -0.01, "lies_below_the_elements_reference": true, "structure_is_from": "the Materials Project"}, {"formula": "ScIn3", "space_group": "Pm-3m", "share_of_atoms": 0.133, "formation_energy_eV_per_atom": -0.396, "structure_is_from": "the Materials Project"}], "energy_above_that_mixture_meV_per_atom": 72}, "notes_on_the_results": {"notes": ["Through its 3 N, each Sc shares edges with 2 Sc and 1 Ta, and corners with 5 Sc (Sc–N–Sc 93 to 180°) and 4 Ta. Through its 3 N, Ta shares edges with 2 Sc and 1 Ta, and corners with 8 Sc and 1 Ta (Ta–N–Ta 180°). That count leaves out In.", "The formation energy is relative to hcp Sc (ferromagnetic in r²SCAN, unlike the real metal; the moments lower that metal by about 40 meV per Sc atom), bcc Ta, tetragonal In and N₂ molecules.", "No lower state came from starting with parallel or opposed spins."]}, "run_times": {"relaxation_and_ground_state": ["The learned potential PET-MAD, first guess at the structure, which DFT may not use (24 atoms): 22 s on 4 vCPUs (Intel Xeon).", "r²SCAN single point (24 atoms, 24 k-points, spin-polarised): 45 s on 4 vCPUs (Intel Xeon).", "r²SCAN single point, 11 runs: from 8 s (24 atoms, 100 k-points, light settings) to 80 s (48 atoms, 50 k-points, spin-polarised, light settings) on 16 vCPUs, summing to 6.0 min.", "r²SCAN relaxation (24 atoms, 96 k-points, 5 steps): 27 s on 16 vCPUs (AMD EPYC).", "r²SCAN single point with band energies (24 atoms, 120 k-points, bands at 164 k-points): 41 s on 16 vCPUs (AMD EPYC).", "r²SCAN single point with density of states (24 atoms, 50 k-points, 400-point k-mesh for the density of states): 14 s on 16 vCPUs (AMD EPYC).", "r²SCAN+SOC single point with density of states (24 atoms, 50 k-points, 400-point k-mesh for the density of states): 1.7 min on 16 vCPUs (Intel Xeon).", "Together these used 2.5 vCPU-hours."]}}